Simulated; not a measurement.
{"formula": "BiFeIO6", "space_group": "P-31c", "property": "orbital make-up of the electronic states", "method": {"name": "r²SCAN, with Löwdin's projections of the states", "program": "our DFT code", "known_error": "In our tests on 61 crystals, our DFT code and VASP agreed within 0.05 eV on a centre and 1 point on a share nine times in ten, but another choice of orbitals often changes a share by 10 to 60% of itself, and typically moves a centre by 0.1 eV, or by 0.3 for an early metal's d and 0.7 for a metal's p."}, "notes": ["Our DFT code projects the states on free atoms' orbitals, made orthogonal by Löwdin's method, and our own script averages over energy, so counts and shares are approximate.", "A shell's centre is the mean energy of the middle 80% of its filled states, over all its element's atoms, and its marks are the means around their 10% and 90% points. Its count includes its share of the bonds, so a formally empty shell has one too.", "What a shell has below the lowest energy that is counted, as in the 2s bands of N, O and F, is left out, so its count can be short.", "Energies are from the valence-band top, and states are counted down to −12 eV, or −17 for Bi 6s. A shell may have gaps between its marks, so its centre is a mean and needn't be a level. Weight in a distant band can pull a mark far out, and the centre too.", "The shares of the highest filled and the lowest empty state are means over any states that are degenerate with them. Those within 0.3 eV can differ, since a flatter band nearby can outweigh that state.", "The rest of the states lies in shells that aren't named, such as most elements' outer s, or in no orbital, as between the atoms. Most metals' empty p shells aren't projected on, so their neighbours' counts and shares take in part of that weight.", "These states are calculated without spin–orbit coupling, which would split Bi 6p and I 5p.", "The remaining notes are on the crystal's structure and ground state.", "With spin–orbit coupling a gap in r²SCAN is usually too narrow, so it needn't be nearer the real one than the gap without.", "r²SCAN can choose the wrong magnetic order, or give one to a crystal that really has none."], "caution": "The crystal's structure or ground state is in some doubt; see the notes after the results.", "values": {"filled_shells": {"Bi 6s": {"electrons_per_atom": 1.8, "centre_eV": -9.55, "lower_mark_eV": -11.8, "upper_mark_eV": -2.3}, "Bi 6p": {"electrons_per_atom": 1.2, "centre_eV": -5.4, "lower_mark_eV": -8.0, "upper_mark_eV": -2.5}, "Fe 3d": {"electrons_per_atom": 5.8, "centre_eV": -4.56, "lower_mark_eV": -6.8, "upper_mark_eV": -1.2}, "I 5p": {"electrons_per_atom": 1.7, "centre_eV": -7.79, "lower_mark_eV": -8.4, "upper_mark_eV": -5.5}, "O 2p": {"electrons_per_atom": 4.9, "centre_eV": -4.28, "lower_mark_eV": -7.5, "upper_mark_eV": -2.1}}, "shares_within_0.3_eV_of_the_valence_band_top_percent": {"O 2p": 49, "Fe 3d": 26, "Bi 6p": 3, "Bi 6s": 1, "the rest": 22}, "shares_within_0.3_eV_of_the_conduction_band_bottom_percent": {"O 2p": 54, "Fe 3d": 13, "Bi 6p": 7, "Bi 6s": 1, "the rest": 24}, "shares_of_the_highest_filled_state_percent": {"O 2p": 49, "Fe 3d": 28, "Bi 6p": 2, "Bi 6s": 1, "the rest": 21}, "shares_of_the_lowest_empty_state_percent": {"O 2p": 56, "Bi 6p": 10, "Fe 3d": 9, "the rest": 25}}, "structure": {"cell": {"a": 5.285, "c": 9.913}, "sites": [["Bi", "2b", 0, 0, 0], ["Fe", "2c", "1/3", "2/3", 0.25], ["I", "2d", "2/3", "1/3", 0.25], ["O", "12i", 0.0075, 0.3698, 0.6409]], "relaxed_in": "r²SCAN", "starting_structure": "a calculated one from the Alexandria database"}, "ground_state": {"method": "r²SCAN", "program": "our DFT code", "energy_above_hull_meV_per_atom": 104, "magnetic_order": "antiferromagnetic"}, "notes_on_the_results": {"notes": ["The remaining notes are on the crystal's structure and ground state.", "Without a U, the gap in r²SCAN of a compound with moments on an open d shell can be several times too narrow."]}, "run_times": {"this_property": ["Our DFT code, r²SCAN single point with density of states (18 atoms, 147 k-points, 864-point k-mesh for the density of states, spin-polarised): 81 s on 16 vCPUs (Intel Xeon)."]}}